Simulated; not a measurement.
{"formula": "DyCr4Al8", "space_group": "I4/mmm", "property": "plasma frequency and Fermi velocity", "method": {"name": "r²SCAN", "program": "Our DFT code and BoltzTraP2 26.3.1", "known_error": "In our tests on 28 metals, its plasma frequencies missed the measured ones by 13% in the median and were mostly too high, most of all in the magnets Fe and FeSn, at 1.7 and 2.6 times the measured."}, "notes": ["BoltzTraP2 interpolated the bands from 357 irreducible k-points. The sums over the Fermi surface are at 300 K, without spin–orbit coupling. The plasma frequency is Drude's, unscreened. All electrons are taken to have one mean free path λ, which isn't calculated. Correlations that make electrons heavier are left out.", "These are the figures of the magnetic order that is given, and can change much with that order.", "The remaining notes are on the crystal's structure and ground state.", "Dy is calculated as trivalent, with its 4f electrons held in the core, so their moment and levels are left out. Its PAW file is pslibrary's, regenerated with an added f projector that was set by agreement with VASP.", "r²SCAN can give a metal moments that are too large, or that the real one lacks, and can choose the wrong order."], "values": {"plasma_frequency_eV": 2.17, "rms_fermi_velocity_1e5_m_per_s": 3.29, "resistivity_times_mean_free_path_1e-16_ohm_m2": 35.9, "lowest_plasma_frequency_eV": 1.6, "highest_plasma_frequency_eV": 2.4, "resistivity_times_mean_free_path_along_best_axis_1e-16_ohm_m2": 29.9, "resistivity_times_mean_free_path_along_worst_axis_1e-16_ohm_m2": 60.4}, "structure": {"cell": {"a": 9.006, "c": 5.187}, "sites": [["Dy", "2a", 0, 0, 0], ["Cr", "8f", 0.25, 0.25, 0.25], ["Al", "8i", 0.3485, 0, 0], ["Al", "8j", 0.2747, 0.5, 0]], "relaxed_in": "r²SCAN", "starting_structure": "a calculated one from the Materials Project"}, "ground_state": {"method": "r²SCAN", "program": "our DFT code", "energy_above_hull_meV_per_atom": 0, "magnetic_order_without_4f_moments": "antiferromagnetic"}, "notes_on_the_results": {"notes": ["The plasma frequency is 2.40 eV in the ab plane and 1.60 along c, with a root mean square of 2.17. On their own k-mesh, these sums have 0.27 states per eV and atom at the Fermi level.", "The resistivity times λ is 29.9 × 10⁻¹⁶ Ω m² in the ab plane and 60.4 along c, with a harmonic mean of 35.9."]}, "run_times": {"this_property": ["Our DFT code, r²SCAN single point with band energies, 7 runs (26 atoms, 250 k-points, spin-polarised): from 32 s (bands at 30 k-points) to 79 s (bands at 320 k-points) on 16 vCPUs (AMD EPYC), summing to 6.9 min.", "BoltzTraP2, band interpolation and Boltzmann transport, 4 runs (26 atoms, 14 bands): from 4 s (30 irreducible k-points) to 6 s (357 irreducible k-points) on 4 vCPUs (AMD EPYC), summing to 18 s.", "Together these used 1.9 vCPU-hours."]}}